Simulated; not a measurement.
{"formula": "ZrPd4Sn", "space_group": "Cmmm", "property": "Bader charges", "method": {"name": "r²SCAN, with Bader's analysis of the density", "program": "our DFT code", "known_error": "In our tests on over 100 crystals, our DFT code's and VASP's mean charges of an element differed by 0.01 e in the median, and by about 0.3 e at most, in perchlorates, where our DFT code's match a calculation with all the electrons."}, "notes": ["Sites are numbered by element in the order of the structure's list, and are given only where an element's atoms differ by 0.05 e or more.", "A Bader charge is not an oxidation state: in a salt it's usually smaller, and in an alloy it also counts how the atoms share the space.", "Our own script averages the atoms' charges, and gives any maximum of the density on a bond between two like atoms of a non-metal or metalloid to those atoms.", "Electrons between the atoms, as in an electride, count as an atom's unless the density has a maximum there.", "The values leave out spin–orbit coupling."], "values": {"mean_charges_e": {"Zr": 1.75, "Pd": -0.59, "Sn": 0.6}, "charges_of_unlike_sites_e": {"Pd1": -0.64, "Pd2": -0.54}, "mean_basin_volumes_Å3": {"Zr": 12.9, "Pd": 17.7, "Sn": 16.7}}, "structure": {"cell": {"a": 4.8, "b": 8.737, "c": 4.798}, "sites": [["Zr", "2a", 0, 0, 0], ["Pd", "4i", 0, 0.337, 0], ["Pd", "4j", 0, 0.1638, 0.5], ["Sn", "2c", 0.5, 0, 0.5]], "relaxed_in": "r²SCAN", "starting_structure": "a calculated one from the Alexandria database"}, "ground_state": {"method": "r²SCAN", "program": "our DFT code", "energy_above_hull_meV_per_atom": 60, "magnetic_order": "none"}, "notes_on_the_results": {"notes": ["The remaining notes are on the crystal's structure and ground state.", "The crystal's relaxation began in space group C2/m with 6 atoms in the primitive cell, and ended within 0.03 Å of the higher symmetry of space group Cmmm."]}, "run_times": {"this_property": ["Our DFT code, r²SCAN single point with Bader charges (6 atoms, 900 k-points): 32 s on 4 vCPUs (AMD EPYC)."]}}